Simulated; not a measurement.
{"formula": "Ca4DyO(BO3)3", "space_group": "Cm", "property": "spontaneous polarisation and its reversal", "method": {"name": "r²SCAN, by the Berry phase along a path from a relaxed non-polar structure, at 0 K", "program": "Our DFT code, with our own scripts for that structure, the path, the branch and the barrier", "known_error": "No measurement tests this route's polarisation, but those of 22 ferroelectric phases were typically 28% from the measured ones in our tests."}, "notes": ["The polarisation by this route is the change from the reference, a non-polar structure halfway to the reversed crystal, on the one branch that the Berry phase follows over 8 points of a path from there to the crystal, which are interpolated and not relaxed. It is the charge that this route carries, and one that moves other atoms, or turns whole molecules, can give another size or the opposite sign.", "The components add as vectors along the cell's oblique axes, and so aren't projections.", "The reference was relaxed with its symmetry held, and is given with its own axes, origin and order of sites.", "The reference is the top of the path. Another route could be easier.", "The ideal field comes from the path's steepest slope of the energy against the polarisation, with the whole crystal turning over at once. Real crystals switch at far lower fields, by moving the walls between domains, if they don't break down first.", "Of three far references that were found, DFT was given only the one that a learned potential, PET-OMat, chose after relaxing each itself. No value here is the potential's.", "References were sought only in the crystal's primitive cell. An antipolar order that needs a larger cell wasn't tried, and could lie far lower, even below the crystal.", "The tests that give the known error had no compound of Dy.", "The remaining notes are on the crystal's structure and ground state.", "Dy is calculated as trivalent, with its 4f electrons held in the core, so their moment and levels are left out. Its PAW file is pslibrary's, regenerated with an added f projector that was set by agreement with VASP.", "The gap in r²SCAN is usually too narrow, but the 4f levels that are left out, above all Pr's and Tb's, can really lie inside a wide gap, and make the real one narrower still."], "caution": "Some of these results are doubtful; see the notes after them.", "values": {"spontaneous_polarisation_μC_per_cm2": null, "switching_barrier_upper_bound_meV_per_atom": 404, "polar_well_depth_upper_bound_meV_per_atom": null, "ideal_switching_field_upper_bound_MV_per_cm": 234, "polarisation_by_this_route_μC_per_cm2": 47.1, "its_components_along_the_axes_μC_per_cm2": {"a": -20.6, "c": 38.5}, "quanta_between_branches_μC_per_cm2": {"a": 58.1, "c": 25.4}, "shifts_along_the_polarisation_Å": {"Ca1": -0.11, "Ca2": 0.8, "Dy": 0.14, "B1": -0.2, "B2": 0.65, "O1": -0.16, "O2": 0.4, "O3": 0.1, "O4": -0.46, "O5": -0.42, "O6": 0.66}, "reference_band_gap_eV": 3.37, "reference_energy_above_the_crystal_meV_per_atom": 404, "reference_structure": {"space_group": "Cmmm", "cell": {"a": 8.344, "b": 15.462, "c": 3.437}, "sites": [["Ca", "8p", 0.2028, 0.1371, 0], ["Dy", "2c", 0.5, 0, 0.5], ["B", "2d", 0, 0, 0.5], ["B", "4j", 0, 0.3021, 0.5], ["O", "4g", 0.3173, 0, 0], ["O", "4i", 0, 0.2398, 0], ["O", "4j", 0, 0.0815, 0.5], ["O", "8q", 0.1413, 0.3441, 0.5]]}}, "structure": {"cell": {"a": 8.057, "b": 15.962, "c": 3.525, "beta": 101.24}, "sites": [["Ca", "4b", 0, 0.112, 0], ["Ca", "4b", 0.1206, 0.317, 0.3254], ["Dy", "2a", 0.3612, 0, 0.6748], ["B", "2a", 0.7315, 0, 0.372], ["B", "4b", 0.3085, 0.1937, 0.754], ["O", "2a", 0.1896, 0, 0.0958], ["O", "2a", 0.557, 0, 0.2755], ["O", "4b", 0.1498, 0.1727, 0.5572], ["O", "4b", 0.318, 0.4253, 0.4201], ["O", "4b", 0.3304, 0.2681, 0.9526], ["O", "4b", 0.4445, 0.1407, 0.7485]], "relaxed_in": "r²SCAN", "starting_structure": "a calculated one from the Open Quantum Materials Database"}, "ground_state": {"method": "r²SCAN", "program": "our DFT code", "energy_above_hull_meV_per_atom": 3, "magnetic_order_without_4f_moments": "none"}, "notes_on_the_results": {"notes": ["The polarisation is given as this route's and not as the crystal's, since the route breaks covalent bonds of B and O, and so doesn't show that a field could reverse the crystal.", "The shifts of the crystal's sites run from the reference to the crystal, and are measured from the mean of the O atoms. The largest shift in any direction is 1.15 Å, of Ca.", "The path has a gap at every point that was calculated.", "The reference lies so high that it says little of how firmly the crystal is polar, and no depth is given for the polar well.", "The search went on to far references, which take a large shear, or a shift of over 1.2 Å for some atom or 0.56 Å as a root mean square. Their paths' values are printed only for comparison, since a real crystal may well not switch by so long a route.", "A far one, in space group Immm, lies 166 meV per atom above the crystal. Its unrelaxed path's barrier is 179 meV per atom, and it carries 29.1 μC/cm²."]}, "run_times": {"this_property": ["Our DFT code, r²SCAN relaxation, 5 runs (18 atoms): from 9 s (40 k-points, 4 steps) to 15 s (48 k-points, 8 steps) on 16 vCPUs (AMD EPYC), summing to 55 s.", "Our DFT code, r²SCAN single point (18 atoms, 192 k-points): 20 s on 4 vCPUs (AMD EPYC).", "Our DFT code, r²SCAN single point with band energies, 2 runs (18 atoms, 40 k-points): 9 s (bands at 76 k-points) and 13 s (bands at 110 k-points) on 16 vCPUs (AMD EPYC).", "Our DFT code, r²SCAN single point with band energies, 2 runs (18 atoms, 40 k-points): 11 s (bands at 16 k-points) and 18 s (bands at 19 k-points) on 4 vCPUs (AMD EPYC).", "Our DFT code, r²SCAN single point with Berry-phase polarisation, 18 runs (18 atoms, 63 k-points): 15 to 23 s each on 4 vCPUs (AMD EPYC), summing to 6.1 min.", "The learned potential PET-OMat, screening of polarisation-switching paths (18 atoms, 3 paths): 35 s on 4 vCPUs (AMD EPYC).", "Together these used 50 vCPU-minutes."]}}